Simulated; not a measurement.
{"formula": "Sc4Hf3O12", "space_group": "P-1", "property": "Bader charges", "method": {"name": "r²SCAN, with Bader's analysis of the density", "program": "our DFT code", "known_error": "In our tests on over 100 crystals, our DFT code's and VASP's mean charges of an element differed by 0.01 e in the median, and by about 0.3 e at most, in perchlorates, where our DFT code's match a calculation with all the electrons."}, "notes": ["A Bader charge is not an oxidation state: in a salt it's usually smaller, and in an alloy it also counts how the atoms share the space.", "Our own script averages the atoms' charges, and gives any maximum of the density on a bond between two like atoms of a non-metal or metalloid to those atoms.", "The values leave out spin–orbit coupling.", "The remaining notes are on the crystal's structure and ground state.", "The gap in r²SCAN is typically 20 to 30% too narrow, by our tests."], "structure": {"cell": {"a": 6.156, "b": 6.152, "c": 12.214, "alpha": 99.41, "beta": 99.34, "gamma": 99.7}, "sites": [["Sc", "2i", 0.1051, 0.1363, 0.4059], ["Sc", "2i", 0.1786, 0.3945, 0.6814], ["Sc", "2i", 0.1873, 0.3926, 0.1798], ["Sc", "2i", 0.3585, 0.6789, 0.9456], ["Hf", "2i", 0.1112, 0.1402, 0.9058], ["Hf", "2i", 0.3579, 0.6827, 0.4442], ["Hf", "2i", 0.496, 0.9945, 0.7509], ["O", "2i", 0.0702, 0.4188, 0.8405], ["O", "2i", 0.0814, 0.8247, 0.9639], ["O", "2i", 0.084, 0.8217, 0.4634], ["O", "2i", 0.0848, 0.4222, 0.3415], ["O", "2i", 0.1743, 0.0621, 0.7116], ["O", "2i", 0.1828, 0.0558, 0.2004], ["O", "2i", 0.3179, 0.4151, 0.0374], ["O", "2i", 0.3241, 0.4266, 0.5403], ["O", "2i", 0.4022, 0.6765, 0.7783], ["O", "2i", 0.4069, 0.6833, 0.2817], ["O", "2i", 0.4396, 0.0953, 0.911], ["O", "2i", 0.4445, 0.0917, 0.4118]], "relaxed_in": "r²SCAN", "starting_structure": "a calculated one from the Materials Project"}, "values": {"mean_charges_e": {"Sc": 2.12, "Hf": 2.71, "O": -1.38}, "mean_basin_volumes_Å3": {"Sc": 8.5, "Hf": 10.0, "O": 13.1}}, "ground_state": {"method": "r²SCAN", "program": "our DFT code", "energy_above_hull_meV_per_atom": 15, "magnetic_order": "none"}, "run_times": {"this_property": ["Our DFT code, r²SCAN single point with Bader charges (38 atoms, 100 k-points): 34 s on 16 vCPUs (AMD EPYC)."]}}